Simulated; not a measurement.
{"material": "amorphous Nb₅₁Ta₃₇La₁₂ oxide", "family": "optical oxide films and glasses", "design": {"base": "Nb", "second": "Ta", "second_percent": 37, "third": "La", "third_percent": 12, "fourth": null, "fourth_percent": 0}, "nominal_atomic_percent": {"La": 3.55, "Nb": 15.09, "O": 70.41, "Ta": 10.95}, "method": "One cell of this glass, which learned potentials quenched from the melt and DFT then relaxed. One cell's values scatter about the glass's. Springs kept the hot anions from pairing. So fast a quench leaves more disorder than a real glass has, and the composition may really crystallise or unmix. VASP then calculated the cells in r²SCAN+rVV10 at one k-point, without spin. A cell counts as relaxed if no force is over 0.15 eV/Å. A learned potential proposes how the ions follow a strain or a field, and directions in which it slides are pinned. That can leave one cell's modulus a fifth too high. The moduli are Voigt's averages, an upper bound. Neighbours are counted within 1.32 times the cation's usual distance to its three nearest anions, and their means are over the cations. The mean bond length averages each kind of bond's median. The formation energy is from the elements' crystals and molecules, whose runs had their own cutoff and k-meshes, with no correction. The electrons' responses are plain r²SCAN's. The spectrum is of independent electrons on a finer mesh, with the empty bands raised by HSE06's shift. Tauc's line is fitted where α is 30,000 to 200,000 per cm, and no gap is given where it ends well below the cells' lowest transitions. The index is at 633 nm, from ε∞ in a finite field, with that spectrum's dispersion.", "check_against_measurements": {"summary": "Against measurements on dense films and bulk glasses of oxides and oxynitrides, this method's mean error, and its root-mean-square error in a change, were: density 1% low and 5% (45 cases); Young's modulus 18% low and 21% (29 cases); index 1% high and 3% (34 cases); dielectric constant κ 3% low and 37% (76 cases); Tauc gap 13% low and 23% (31 cases, and 1 with no value). Over amorphous materials of all sorts, they were 1% high and 2% for 50 bond lengths, and 1% high and 13% for 53 coordination numbers. No formation energy or thermal conductivity was compared.", "properties": {"density": {"bar": "met", "least_change_taken_as_resolved": "12%"}, "Young's modulus": {"bar": "missed, with an error in a change of 21% (23% among films), against a bar of 11% and 64% for predicting no change", "least_change_taken_as_resolved": "26%"}, "refractive index": {"bar": "missed, with an error in a change of 4.1% among films, against a bar of 3.5% and 19% for predicting no change", "least_change_taken_as_resolved": "7%"}, "dielectric constant κ": {"bar": "missed, with an error in a change of 37% (45% among films), against a bar of 15% and 90% for predicting no change", "least_change_taken_as_resolved": "57%"}, "Tauc gap": {"bar": "missed, with an error in a change of 23%, against a bar of 9% and 39% for predicting no change", "least_change_taken_as_resolved": "26%"}, "mean bond length": {"bar": "missed, with an error in a change of 2.7% among films, against a bar of 2% and 22% for predicting no change", "least_change_taken_as_resolved": "4%"}, "mean coordination number": {"bar": "missed, with an error in a change of 13% (15% among films), against a bar of 10% and 69% for predicting no change", "least_change_taken_as_resolved": "17%"}}}, "atoms_in_the_cell": {"La": 3, "Nb": 16, "O": 72, "Ta": 11}, "density_g_per_cm3": 5.667, "youngs_modulus_gpa": 76.774, "mean_coordination": 5.733, "mean_bond_length_angstrom": 2.017, "formation_energy_ev_per_atom": -3.008, "static_dielectric_constant": 21.372, "refractive_index": 2.115, "tauc_gap_ev": 4.248, "bulk_modulus_gpa": 56.351, "shear_modulus_gpa": 30.156, "electronic_dielectric_constant": 4.269, "hse06_gap_between_levels_at_gamma_ev": 4.312, "failures": [], "structure_from_the_learned_potential": {"cubic_cell_side_angstrom": 11.387, "positions_angstrom": {"La": [[7.986, 5.865, 6.572], [9.726, 3.392, 3.825], [4.256, 8.213, 4.823]], "Nb": [[5.523, 2.722, 9.8], [10.646, 8.675, 2.975], [5.512, 6.862, 1.495], [2.112, 3.182, 8.735], [10.341, 0.023, 1.218], [1.215, 5.622, 2.992], [7.853, 6.188, 9.999], [2.218, 5.039, 5.985], [6.452, 9.471, 10.405], [8.089, 6.966, 3.379], [8.475, 0.97, 9.49], [3.872, 11.187, 9.227], [3.637, 11.269, 1.734], [7.062, 10.306, 2.486], [6.03, 0.548, 7.107], [0.409, 11.303, 9.606]], "O": [[1.702, 3.225, 6.962], [1.821, 6.26, 1.291], [5.785, 2.583, 7.603], [7.581, 3.662, 5.462], [8.064, 10.296, 9.305], [3.808, 6.8, 9.72], [8.011, 3.383, 2.205], [11.37, 10.057, 4.129], [9.15, 8.506, 4.338], [4.287, 7.566, 2.603], [9.819, 2.383, 9.572], [10.683, 9.733, 10.165], [5.646, 8.09, 11.367], [4.887, 10.254, 2.563], [9.3, 1.326, 4.781], [11.243, 9.648, 1.517], [3.772, 3.674, 5.383], [5.394, 4.465, 9.452], [3.645, 11.231, 11.255], [3.696, 1.997, 9.332], [1.224, 6.73, 9.969], [8.452, 8.219, 7.402], [0.474, 0.411, 11.372], [2.841, 6.181, 4.631], [8.461, 4.673, 8.926], [0.525, 7.39, 3.45], [6.809, 0.894, 2.382], [5.438, 3.291, 3.629], [0.823, 4.575, 4.84], [7.213, 5.748, 0.184], [4.845, 9.599, 9.326], [6.485, 10.113, 6.774], [10.119, 2.781, 6.851], [5.869, 0.571, 9.247], [8.955, 5.676, 4.375], [9.336, 10.387, 6.2], [9.069, 0.498, 11.263], [6.558, 6.674, 8.721], [8.93, 10.341, 2.211], [4.152, 0.109, 7.387], [6.587, 10.575, 0.409], [6.601, 5.912, 2.784], [9.44, 7.356, 2.126], [1.423, 6.417, 7.033], [10.27, 0.207, 8.459], [4.318, 7.372, 6.944], [4.084, 1.643, 2.245], [8.012, 8.183, 10.399], [5.581, 2.793, 0.345], [0.386, 0.479, 6.026], [2.696, 9.966, 5.219], [0.417, 4.396, 9.014], [2.069, 10.948, 2.622], [10.586, 1.355, 2.342], [2.24, 1.535, 4.308], [1.068, 1.696, 9.087], [2.549, 4.071, 2.733], [2.505, 4.171, 10.479], [5.756, 1.356, 5.462], [6.91, 8.411, 2.297], [11.039, 8.38, 7.997], [8.024, 1.004, 7.516], [11.154, 4.774, 2.45], [10.262, 5.551, 7.351], [4.348, 5.678, 0.651], [9.781, 6.892, 9.605], [3.291, 4.796, 7.86], [5.725, 5.081, 6.675], [7.403, 2.422, 9.931], [7.042, 10.25, 4.32], [2.05, 10.558, 9.053], [6.977, 7.569, 5.11]], "Ta": [[0.158, 6.638, 8.41], [1.458, 11.114, 4.594], [5.819, 3.365, 5.829], [4.685, 6.1, 8.204], [9.924, 0.808, 6.382], [6.387, 2.634, 2.067], [7.924, 9.237, 5.805], [9.434, 8.819, 9.102], [10.132, 3.8, 8.392], [3.422, 2.817, 3.681], [2.678, 5.907, 11.007]]}}, "structure_relaxed_by_dft": {"cubic_cell_side_angstrom": 11.392, "positions_angstrom": {"La": [[7.978, 5.855, 6.573], [9.763, 3.388, 3.847], [4.206, 8.23, 4.815]], "Nb": [[5.546, 2.707, 9.796], [10.63, 8.692, 2.956], [5.518, 6.882, 1.477], [2.103, 3.189, 8.757], [10.381, 0.026, 1.232], [1.225, 5.655, 3.008], [7.845, 6.192, 10.005], [2.218, 5.038, 6.001], [6.452, 9.507, 10.382], [8.087, 6.97, 3.374], [8.546, 0.963, 9.496], [3.84, 11.205, 9.231], [3.646, 11.307, 1.726], [7.072, 10.319, 2.49], [6.026, 0.541, 7.137], [0.407, 11.291, 9.624]], "O": [[1.64, 3.245, 6.989], [1.835, 6.283, 1.309], [5.813, 2.566, 7.622], [7.593, 3.663, 5.471], [8.086, 10.306, 9.313], [3.819, 6.785, 9.726], [8.024, 3.383, 2.235], [11.346, 10.101, 4.091], [9.153, 8.513, 4.333], [4.282, 7.578, 2.59], [9.88, 2.37, 9.565], [10.665, 9.757, 10.185], [5.658, 8.124, 11.366], [4.907, 10.286, 2.545], [9.258, 1.31, 4.761], [11.258, 9.638, 1.492], [3.777, 3.69, 5.399], [5.398, 4.453, 9.442], [3.674, 11.297, 11.251], [3.718, 1.99, 9.328], [1.234, 6.742, 9.995], [8.472, 8.202, 7.404], [0.51, 0.394, 0.004], [2.8, 6.185, 4.608], [8.464, 4.665, 8.946], [0.499, 7.405, 3.465], [6.831, 0.898, 2.391], [5.457, 3.297, 3.667], [0.822, 4.561, 4.859], [7.198, 5.77, 0.187], [4.803, 9.612, 9.346], [6.513, 10.114, 6.81], [10.083, 2.787, 6.828], [5.853, 0.536, 9.258], [8.95, 5.682, 4.374], [9.344, 10.382, 6.205], [9.097, 0.506, 11.286], [6.557, 6.669, 8.701], [8.955, 10.353, 2.227], [4.144, 0.101, 7.383], [6.63, 10.577, 0.405], [6.604, 5.917, 2.761], [9.426, 7.362, 2.107], [1.425, 6.403, 7.06], [10.294, 0.205, 8.437], [4.29, 7.319, 6.917], [4.129, 1.663, 2.269], [7.991, 8.185, 10.357], [5.629, 2.78, 0.333], [0.363, 0.511, 6.013], [2.663, 9.986, 5.195], [0.396, 4.421, 9.038], [2.065, 11.003, 2.601], [10.659, 1.338, 2.384], [2.219, 1.57, 4.309], [1.091, 1.689, 9.131], [2.552, 4.089, 2.726], [2.492, 4.166, 10.494], [5.745, 1.34, 5.479], [6.917, 8.419, 2.293], [11.067, 8.387, 8.022], [8.03, 0.982, 7.527], [11.159, 4.802, 2.468], [10.26, 5.559, 7.35], [4.36, 5.674, 0.649], [9.794, 6.893, 9.624], [3.293, 4.762, 7.86], [5.729, 5.06, 6.694], [7.428, 2.39, 9.886], [7.044, 10.237, 4.331], [2.028, 10.531, 9.07], [6.987, 7.562, 5.112]], "Ta": [[0.158, 6.631, 8.44], [1.429, 11.149, 4.568], [5.828, 3.348, 5.831], [4.692, 6.077, 8.21], [9.899, 0.811, 6.373], [6.391, 2.643, 2.082], [7.928, 9.234, 5.807], [9.441, 8.81, 9.088], [10.128, 3.81, 8.375], [3.422, 2.84, 3.688], [2.684, 5.906, 11.026]]}}, "run_times": ["melt and quench on the learned potential PET-MAD-S 1.6 (with VASP's single points, to correct its pressure), 6 runs (101 to 102 atoms): 9,878 to 11,920 s each on 4 vCPUs (AMD EPYC).", "r²SCAN+rVV10 relaxation in VASP, 6 runs (101 to 102 atoms): 613 to 3,065 s each on 16 vCPUs (AMD EPYC).", "r²SCAN response to a field in VASP, 4 runs (101 to 102 atoms): 2,484 to 8,393 s each on 16 vCPUs (AMD EPYC, Intel Xeon).", "r²SCAN+rVV10 force constants in VASP, 4 runs (101 to 102 atoms): 636 to 1,177 s each on 16 vCPUs (AMD EPYC, Intel Xeon).", "r²SCAN+rVV10 elastic constants in VASP, 6 runs (101 to 102 atoms): 1,484 to 2,147 s each on 16 vCPUs (AMD EPYC, Intel Xeon).", "HSE06 levels in VASP, 4 runs (101 to 102 atoms): 393 to 419 s each on 16 vCPUs (AMD EPYC, Intel Xeon).", "r²SCAN optical spectrum in VASP, 4 runs (101 to 102 atoms): 950 to 1,275 s each on 16 vCPUs (AMD EPYC, Intel Xeon).", "r²SCAN response to a field in VASP (again, by damped steps, as the Born charges had missed their sum rule) (101 atoms): 5,956 s on 16 vCPUs (AMD EPYC)."]}